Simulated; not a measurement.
{"formula": "FeW(PO4)2", "space_group": "P2_1/m", "property": "electric field gradients and quadrupole couplings", "method": {"name": "r²SCAN+U (U = 2.5 eV on Fe and 3 eV on W)", "program": "dft", "known_error": "In our tests on 74 crystals, none a known magnet or with a U, 83 quadrupole couplings lay typically 10% from the measured ones, but small ones can be far off, and in four salts with nearly degenerate d orbitals Fe's Mössbauer splittings were mostly 1.6 to 3 times too large."}, "notes": ["The gradients are for atoms at rest. Vzz is the tensor's principal value of largest size. A coupling is the size of eQVzz/h, for the isotope's tabulated quadrupole moment Q (Stone, IAEA, INDC(NDS)-0833, 2021). A site's number counts its element's sites in the structure's order.", "Spin–orbit coupling is left out, which can move the gradients at and beside W. In our tests it moved some heavy elements' by next to nothing, and Bi's in Bi₂Se₃ by over half.", "We haven't compared a gradient at W with measurement, so the known error doesn't cover it.", "The gradients are those of the magnetic state, whose order, uneven filling of the orbitals or slight distortion can give a site a gradient or an asymmetry that the structure's symmetry forbids. Where it makes a site's atoms differ, the largest is given. An NQR line leaves out the hyperfine field of that order, which would split it.", "The remaining notes are on the crystal's structure and ground state.", "The gap in r²SCAN+U may be too narrow, but a U on Mo or W can also open a gap in a crystal that is really a metal.", "The magnetic orders were compared without spin–orbit coupling, which is strong on W, and can change which is lowest.", "r²SCAN+U can choose the wrong magnetic order, or give one to a crystal that really has none."], "caution": "Some of these results are doubtful; see the notes after them.", "structure": {"cell": {"a": 4.902, "b": 5.916, "c": 9.954, "beta": 92.96}, "sites": [["Fe", "2e", 0.0671, 0.25, 0.2253], ["W", "2e", 0.4234, 0.25, 0.7203], ["P", "2e", 0.6093, 0.25, 0.4151], ["P", "2e", 0.8638, 0.25, 0.9089], ["O", "2e", 0.1603, 0.25, 0.8732], ["O", "2e", 0.304, 0.25, 0.3924], ["O", "2e", 0.6943, 0.25, 0.5638], ["O", "2e", 0.8385, 0.25, 0.0582], ["O", "4f", 0.2562, 0.5441, 0.6583], ["O", "4f", 0.2992, 0.5519, 0.1642]], "relaxed_in": "r²SCAN+U (U = 2.5 eV on Fe and 3 eV on W)", "starting_structure": "a calculated one from the Materials Project"}, "values": {"sites": {"Fe": {"Vzz_1e21_V_per_m2": 10.6, "asymmetry": 0.08}, "W": {"Vzz_1e21_V_per_m2": 42.9, "asymmetry": 0.73}, "P1": {"Vzz_1e21_V_per_m2": -2.95, "asymmetry": 0.63}, "P2": {"Vzz_1e21_V_per_m2": -3.26, "asymmetry": 0.83}, "O1": {"Vzz_1e21_V_per_m2": 10.7, "asymmetry": 0.07, "Vzz_axis": "towards a neighbouring P", "isotope": "17O", "quadrupole_coupling_size_MHz": 6.6, "highest_NQR_line_MHz": 1.98}, "O2": {"Vzz_1e21_V_per_m2": 8.89, "asymmetry": 0.26, "Vzz_axis": "towards a neighbouring P", "isotope": "17O", "quadrupole_coupling_size_MHz": 5.5, "highest_NQR_line_MHz": 1.63}, "O3": {"Vzz_1e21_V_per_m2": 9.76, "asymmetry": 0.37, "Vzz_axis": "along c", "isotope": "17O", "quadrupole_coupling_size_MHz": 6.04, "highest_NQR_line_MHz": 1.77}, "O4": {"Vzz_1e21_V_per_m2": 9.46, "asymmetry": 0.04, "Vzz_axis": "along c (towards a neighbouring P)", "isotope": "17O", "quadrupole_coupling_size_MHz": 5.85, "highest_NQR_line_MHz": 1.76}, "O5": {"Vzz_1e21_V_per_m2": 9.25, "asymmetry": 0.46, "Vzz_axis": "at 14° to its shortest bond (to P)", "isotope": "17O", "quadrupole_coupling_size_MHz": 5.72, "highest_NQR_line_MHz": 1.65}, "O6": {"Vzz_1e21_V_per_m2": -9.01, "asymmetry": 0.67, "Vzz_axis": "at 84° to its shortest bond (to P)", "isotope": "17O", "quadrupole_coupling_size_MHz": 5.57, "highest_NQR_line_MHz": 1.56}}}, "ground_state": {"method": "r²SCAN+U", "program": "dft", "energy_above_hull_meV_per_atom": 54, "magnetic_order": "antiferromagnetic"}, "notes_on_the_results": {"notes": ["By Löwdin's projections, O1's p orbital along the axis of Vzz holds 1.54 electrons, and the two across it 1.79 each on average; O3's p orbital along the axis of Vzz holds 1.54 electrons, and the two across it 1.77 each on average; O4's p orbital along the axis of Vzz holds 1.58 electrons, and the two across it 1.79 each on average. These counts move charge from anions to cations, so they compare only between sites with like neighbours, and to about 0.03 electron. In our tests such counts followed large changes of a gradient, but not always those of about 10%.", "Where the asymmetry is near 1, Vzz's sign and axis say little.", "The remaining notes are on the crystal's structure and ground state.", "The lowest calculated mixture of competing phases rests on the fitted energy of W, with which that metal's compounds are usually off by 0.1 eV for each of its atoms, and seldom by over 0.3. Alloys and other metal-rich compounds of W are left out in r²SCAN+U, and one of them might lower the mixture.", "The electrons with a U may settle in several states, and this is the lowest that a search found in this cell."]}, "run_times": {"this_property": ["r²SCAN+U single point with electric field gradients (24 atoms, 140 k-points, spin-polarised): 55 s on 16 vCPUs (AMD EPYC).", "r²SCAN+U single point (24 atoms, 140 k-points, spin-polarised): 69 s on 16 vCPUs (AMD EPYC).", "Together these used 33 vCPU-minutes."]}}